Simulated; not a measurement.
{"formula": "ZrPt4Al3", "space_group": "R-3m", "property": "orbital make-up of the electronic states", "method": {"name": "r²SCAN, with Löwdin's projections of the states", "program": "our DFT code", "known_error": "In our tests on 61 crystals, our DFT code and VASP agreed within 0.05 eV on a centre and 1 point on a share nine times in ten, but another choice of orbitals often changes a share by 10 to 60% of itself, and typically moves a centre by 0.1 eV, or by 0.3 for an early metal's d and 0.7 for a metal's p."}, "notes": ["Our DFT code projects the states on free atoms' orbitals, made orthogonal by Löwdin's method, and our own script averages over energy, so counts and shares are approximate.", "A shell's centre is the mean energy of the middle 80% of its filled states, over all its element's atoms, and its marks are the means around their 10% and 90% points. Its count includes its share of the bonds, so a formally empty shell has one too.", "Energies are from the Fermi level, and states are counted down to −12 eV, or −17 for Zr 4d and Al 3p. A shell may have gaps between its marks, so its centre is a mean and needn't be a level. Weight in a distant band can pull a mark far out, and the centre too.", "Densities of states are of both spins, and are converged to about 5%, except beside narrow peaks and in dips. Those at the Fermi level are averaged over about 0.1 eV, so beside a steep edge they take in its tail.", "The rest of the states lies in shells that aren't named, such as most elements' outer s, or in no orbital, as between the atoms. Most metals' empty p shells aren't projected on, so their neighbours' counts and shares take in part of that weight.", "These states are calculated without spin–orbit coupling, which would split Pt 5d."], "structure": {"cell": {"a": 4.252, "c": 24.195}, "sites": [["Zr", "3a", 0, 0, 0], ["Pt", "6c", 0, 0, 0.1322], ["Pt", "6c", 0, 0, 0.3971], ["Al", "3b", 0, 0, 0.5], ["Al", "6c", 0, 0, 0.247]], "relaxed_in": "r²SCAN", "starting_structure": "a calculated one from the Alexandria database"}, "values": {"filled_shells": {"Zr 4d": {"electrons_per_atom": 2.9, "centre_eV": -2.81, "lower_mark_eV": -6.1, "upper_mark_eV": -0.5}, "Pt 5d": {"electrons_per_atom": 9.0, "centre_eV": -4.41, "lower_mark_eV": -6.6, "upper_mark_eV": -2.4}, "Al 3p": {"electrons_per_atom": 2.2, "centre_eV": -4.83, "lower_mark_eV": -8.7, "upper_mark_eV": -1.1}}, "states_at_the_fermi_level_per_eV_per_atom": 0.3, "mean_states_per_eV_per_atom_in_ranges_from_the_fermi_level": {"−1.5 to 0 eV": 0.36, "−0.3 to 0 eV": 0.22, "0 to 0.3 eV": 0.46, "0 to 1.5 eV": 0.41}, "shares_at_the_fermi_level_percent": {"Zr 4d": 32, "Pt 5d": 32, "Al 3p": 21, "the rest": 15}, "states_at_the_fermi_level_per_eV_per_atom_of_its_element": {"Zr 4d": 0.79, "Pt 5d": 0.2, "Al 3p": 0.17}}, "ground_state": {"method": "r²SCAN", "program": "our DFT code", "energy_above_hull_meV_per_atom": 87, "magnetic_order": "none"}, "notes_on_the_results": {"notes": ["Within 1.5 eV of the Fermi level the density of states, per eV and atom and averaged over about 0.1 eV, is highest (0.60) at −1.05 eV. Within 1.5 eV of the Fermi level it is lowest (0.21) at −0.20 eV."]}, "run_times": {"this_property": ["Our DFT code, r²SCAN single point with density of states (8 atoms, 10×10×10 k-mesh, 18×18×18 k-mesh for the density of states): 22 s on 16 vCPUs (AMD EPYC)."]}}